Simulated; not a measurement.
{"step": "Mo(OH)Cl3* + H* → MoCl3* + H2O*", "face": "Mo(110)", "about": "Part of a network of reactions for the thermal atomic layer deposition of Mo on itself. The slab was cut from the crystal at rev-vdW-DF2's lattice (a = 3.149 Å), and is 6.7 Å thick, with its lowest 50% of atoms held. In rev-vdW-DF2's tests of this slab with Cl, CO and an adatom, a finer k-mesh than the energies' moved an energy of adsorption by up to 0.03 eV (1.5%), a wider cell (where the site was the same) by 0.02 eV (0.8%), and more held layers by 0.02 eV (0.9%), where the percentages are of those energies' mean size. ", "method": "Plane-wave PAW DFT in our DFT code. rev-vdW-DF2 made the structures and vibrations, from starts that learned potentials proposed, and r²SCAN+rVV10, optB88-vdW and RPBE are single points on those structures. optB88-vdW is close kin to rev-vdW-DF2, so their agreement shows little, and RPBE has no dispersion, so it binds large fragments too weakly. A star marks what is adsorbed. Each fragment is alone in its cell on a clean face, where a film that grows is crowded and rough. Energies are electronic, with no zero-point energy unless they say so. The slab is Mo64, with its lowest 32 atoms held, in a cell of 1.12 nm² by 22.5 Å, with a dipole correction. Its k-mesh is 2×2 shifted for structures and 3×3 for energies, which are extrapolated from a Gaussian smearing of 0.2 eV. Each energy had a search for lower electronic states. rev-vdW-DF2's also tested for a magnet, and the other methods have spin only where it found one. Wavenumbers are with the slab held still, so by the reduced mass the stretch of a bond to one of its atoms is too low, by up to about half where that atom is much the lighter. Reactants and products are each at their lowest found, and apart, from runs that aren't among those timed here. Atoms count as bonded within 1.22 times the sum of their covalent radii plus 0.1 Å, and hollows of different stacking aren't told apart.", "search": "The learned potential PET-MAD began 36 scans and 80 guesses with the bonds half made, and refined the lowest. Another learned potential climbed from 32 copies of the lowest tops. DFT tried 4 of the lowest paths, and a lower one may exist. Moves between sites and conformers are taken to be faster than the step. One calculator jumped between all these structures, which is the likely cause of any warning on its trajectory's energy.", "known_errors": ["Against 15 barriers of small molecules on Ru, Rh, Ir and NiAl, derived from measurements (three are those of functionals that match molecular beams, one of them RPBE), the mean absolute error was 0.41 eV (46% of the mean size) in rev-vdW-DF2, 0.50 (55%) in r²SCAN+rVV10, 0.35 (39%) in optB88-vdW and 0.16 (18%) in RPBE. On average rev-vdW-DF2 put the 7 from the gas 0.56 eV (77%) too low, the 5 splittings on the surface 0.29 eV (31%) too low and the 3 recombinations 0.28 eV (22%) too high. In rev-vdW-DF2, 29 differences between them of over 0.2 eV (0.87 on average) were 58% off, and 86% had the right sign. So rev-vdW-DF2 missed our pass mark (0.2 eV and 25%, with differences under 50% off and 85% right in sign). RPBE met it. Trends between faces are barely tested. No measured case had a halogen, a precursor or a large ligand, or was on Mo or a silicide.", "In all 26 whole reactions that were checked against tabulated enthalpies (of metal halides, carbonyls and RuO₄), all four methods put the way from the gaseous precursor to the film too far uphill, by a mean 1.6 to 1.9 eV a molecule (47% to 57% of the mean size). Their spread doesn't show this error, and how it's shared among the steps is unknown.", "A random 162 steps were searched again on PET-MAD alone, about three times as hard and from another seed. In rev-vdW-DF2 its top was over 0.1 eV lower (about 14% of a typical barrier) in 24, and that much higher in 11. Only 10 of the lower ones were converged saddles that lead to the products, and those were at most 0.5 eV lower.", "As a test of the program alone, VASP made r²SCAN+rVV10 single points on the same structures for 1099 steps of smaller fragments without spin. Its barriers differed from our DFT code's by a mean 0.004 eV (0.6% of their mean size), and by at most 0.03."], "outcome": "On the lowest proposed path DFT couldn't converge this step's saddle, so the barrier is only an estimate, which may be too high or too low. The top is no stationary point: DFT relaxed it with its reacting coordinates held where PET-MAD's path was highest, and with springs on any other bond within the adsorbate that was about to part. ", "reaction_energy_eV": {"rev-vdW-DF2": 1.84, "r²SCAN+rVV10": 1.99, "optB88-vdW": 1.87, "RPBE": 1.45, "range": "0.54 eV, 30% of their mean size (0.15 eV without RPBE)", "signs": "agree"}, "in_rev-vdW-DF2": {"apart": {"Mo(OH)Cl3*": "Mo to 4 Mo; Cl to 2 Mo; Cl to 1 Mo; Cl to 3 Mo; O to 1 Mo", "H*": "H to 3 Mo", "MoCl3*": "Mo to 3 Mo; Cl to 2 Mo (×2)", "H2O*": "O to 1 Mo"}, "at_the_top": {"bonds_to_the_slab_Å": {"Mo1–Mo(s)": [2.38, 2.54, 2.67, 3.44], "Cl2–Mo(s)": [2.59, 2.62], "Cl3–Mo(s)": [2.58, 2.63, 2.82], "Cl4–Mo(s)": [2.65, 2.7, 2.71], "O5–Mo(s)": [2.2, 2.29], "H7–Mo(s)": [2.08, 2.15]}, "own_bonds_Å": {"Mo1–Cl2": 2.44, "Mo1–Cl3": 2.86, "Mo1–Cl4": 2.55, "O5–H6": 0.98}, "bader_charge_e": -2.03, "bader_charges_e": {"Mo1": 0.44, "Cl2": -0.63, "Cl3": -0.62, "Cl4": -0.63, "O5": -1.15, "H6": 0.56, "H7": -0.0}, "work_function_eV": {"clean": 4.84, "with_it": 4.12}, "d_band_centre_of_the_bonded_atoms_when_clean_eV": -0.21, "largest_move_of_a_slab_atom_Å": 0.17, "wavenumbers_cm-1": "1188i 149i 16i 64 103 111 132 143 163 174 193 209 215 270 279 362 402 596 622 1055 3465", "structure_Å": "Mo1 0.00 0.00 1.90; Cl2 0.68 -2.32 2.24; Cl3 2.46 1.44 2.14; Cl4 -1.09 2.30 2.12; O5 4.85 -0.48 1.74; H6 4.52 -0.51 2.66; H7 5.98 -0.91 1.32; Mo(s) -0.76 -1.87 0.14; Mo(s) -1.64 0.63 0.07; Mo(s) 2.04 -2.03 0.02; Mo(s) 1.20 0.67 -0.04; Mo(s) 3.86 0.65 0.14; Mo(s) 2.93 3.20 -0.01; Mo(s) -2.57 3.23 0.07; Mo(s) 0.18 3.26 0.00; Mo(s) 4.76 -1.98 0.02; Mo(s) 6.57 0.66 -0.02"}}, "notes": ["Past the top further bonds part, to give MoCl2* + H2O* + Cl*, so the path doesn't end at the equation's products, and any backward rate follows only from detailed balance.", "In rev-vdW-DF2, r²SCAN+rVV10 the top lies below the reactants or the products, so the barrier is only the rise to the higher of those."], "run_times": ["a search for a fragment's poses with the learned potential PET-MAD (70 atoms): 498 s on 16 vCPUs (AMD EPYC).", "a search for a step's saddles with the learned potential PET-MAD (71 atoms): 2,853 s on 16 vCPUs (AMD EPYC).", "rev-vdW-DF2 search for a saddle and its ends in our DFT code, with the learned potential PET-MAD choosing the steps (71 atoms): 4,026 s on 16 vCPUs (AMD EPYC).", "rev-vdW-DF2 relaxation of a slab in our DFT code (64 atoms): 29 s on 16 vCPUs (AMD EPYC).", "rev-vdW-DF2 single point on a slab in our DFT code, with a search for lower electronic states, 3 runs (64 to 71 atoms): 19 to 526 s each on 16 vCPUs (AMD EPYC).", "r²SCAN+rVV10 single point on a slab in our DFT code, with a search for lower electronic states, 2 runs (64 to 71 atoms): 123 to 182 s each on 16 vCPUs (AMD EPYC).", "optB88-vdW single point on a slab in our DFT code, with a search for lower electronic states, 2 runs (64 to 71 atoms): 37 to 72 s each on 16 vCPUs (AMD EPYC).", "RPBE single point on a slab in our DFT code, with a search for lower electronic states, 2 runs (64 to 71 atoms): 32 to 49 s each on 16 vCPUs (AMD EPYC).", "searches for saddles and their ends with a learned potential, and not DFT (71 atoms): 24 s on one shared H100.", "rev-vdW-DF2 force constants of an adsorbate by finite differences in our DFT code, 2 runs (71 atoms): 379 to 445 s each on 16 vCPUs (AMD EPYC)."]}